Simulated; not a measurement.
{"formula": "AgCu3In4Te8", "space_group": "P1", "property": "band gap under pressure", "method": {"name": "r²SCAN+rVV10, from cells of slightly less and more volume with the shape and atoms relaxed, at 0 K", "program": "dft", "known_error": "In our tests of r²SCAN on nine mostly stiff crystals without moments, the gap's dE/d ln V was on average 1.0 eV from the measured one and its dE/dP 7 meV per GPa, though a soft crystal's error per GPa can be many times that."}, "notes": ["The remaining notes are on the crystal's structure and ground state.", "The ground state's two gaps alone don't show whether spin–orbit coupling has inverted the bands.", "r²SCAN+rVV10 puts Cu's and Ag's filled d levels too high, so such a compound's gap is typically 0.6 to 1.1 eV too narrow, and can close.", "With spin–orbit coupling a gap in r²SCAN+rVV10 is usually too narrow, unless the bands are inverted, so it needn't be nearer the real one than the gap without."], "caution": "Some of these results are doubtful; see the notes after them.", "values": {"gap_slope_with_pressure_meV_per_GPa": 63.7, "gap_slope_with_log_volume_eV": -3.2, "least_direct_gap_slope_with_log_volume_eV": null, "hydrostatic_bulk_modulus_GPa": 50.2}, "structure": {"cell": {"a": 6.255, "b": 7.669, "c": 11.719, "alpha": 77.33, "beta": 74.52, "gamma": 65.94}, "sites": [["Ag", "1a", 0, 0, 0], ["Cu", "1a", -0.002, 0.5024, 0.4978], ["Cu", "1a", 0.7463, 0.1274, 0.3798], ["Cu", "1a", 0.7517, 0.6254, 0.8675], ["In", "1a", 0.2471, 0.3764, 0.1273], ["In", "1a", 0.2506, 0.8768, 0.6197], ["In", "1a", 0.5002, 0.2561, 0.7444], ["In", "1a", 0.4981, 0.7466, 0.2529], ["Te", "1a", 0.0875, 0.813, 0.4357], ["Te", "1a", 0.1013, 0.3305, 0.9322], ["Te", "1a", 0.3682, 0.2085, 0.5452], ["Te", "1a", 0.4005, 0.6872, 0.0475], ["Te", "1a", 0.6386, 0.064, 0.1994], ["Te", "1a", 0.6573, 0.5658, 0.6828], ["Te", "1a", 0.8674, 0.9218, 0.8163], ["Te", "1a", 0.8731, 0.4206, 0.3301]], "relaxed_in": "r²SCAN+rVV10", "starting_structure": "a calculated one from the Materials Project"}, "ground_state": {"method": "r²SCAN+rVV10", "program": "dft", "energy_above_hull_meV_per_atom": 2, "band_gap_eV": 0.46, "band_gap_with_spin_orbit_eV": 0.28, "magnetic_order": "none"}, "notes_on_the_results": {"notes": ["With 2% less and more volume (steps of 0.02 in ln V), and the shape and atoms relaxed, the pressure changes by +1.05 and −0.95 GPa, which is a bulk modulus of 50.2 GPa. Each 1% of volume changes a by 0.33%, b by 0.34% and c by 0.33%, and the angles too.", "The r²SCAN+rVV10 gap changes by +65 meV when squeezed and by −63 meV when stretched, so dE/d ln V is −3.20 eV and dE/dP is 63.7 meV per GPa.", "The least direct gap is given no slope, since the cell folds the bands of a smaller one.", "Spin–orbit coupling may invert the bands, and these values, which leave it out, could then be far off."]}, "run_times": {"this_property": ["r²SCAN+rVV10 relaxation in a fixed cell, 9 runs (16 atoms, 90 k-points): from 43 s (1 step) to 2.4 min (4 steps) on 16 vCPUs (AMD EPYC), summing to 13 min.", "r²SCAN+rVV10 single point with band energies, 3 runs (16 atoms, 60 k-points): from 38 s to 54 s (both of those: bands at 38 k-points) on 16 vCPUs (AMD EPYC), summing to 2.2 min.", "Together these used 3.9 vCPU-hours."]}}